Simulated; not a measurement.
{"reaction": "[SbOF₄(OH)]²⁻ + 2 H⁺ + 2 e⁻ ⇌ [SbF₄(OH)]²⁻ + H₂O", "what": "Reduction of Sb(V) with 4 × fluoride, at a net charge of −2, to Sb(III), with a proton for each electron", "ligand": {"name": "fluoride", "as_a_neutral_molecule": "HF", "SMILES_without_its_movable_protons,_and_with_its_donors_numbered": "[F-:1]"}, "about": "An equilibrium in water at 25 °C and infinite dilution, of the sort that decides what wet etches, cleans and polishes dissolve and keep in solution. A complex here has one central atom, and is given in its lowest form found, with whatever number of bound waters that has. Ions and ligands are crossed to fill series, so many of these species would really precipitate, polymerise or react further, or form too slowly to be seen, and none of that is considered.", "series": ["Reduction of M(V) with 4 × fluoride, at a net charge of −2, to M(III), with a proton for each electron", "Reduction of Sb(V) with 4 × L, at a net charge of −2, to Sb(III), with a proton for each electron", "Reduction of Sb(V) with n × fluoride, at a net charge of −2, to Sb(III), with a proton for each electron", "Reduction of Sb(V) with 4 × fluoride, at a net charge of q, to Sb(III), with a proton for each electron"], "method": {"solvent": "There are two models of the water, both inside a continuum. The fuller one gives each solute 12 explicit outer waters, beyond any that are bound to its centre. The other has no outer waters. The continuum has no hydrogen bonds, and hydrates small or highly charged ions too weakly, so without outer waters a reaction that neutralises charge is often too favourable by many powers of ten.", "structures": "The learned potential OrbMol-v2, with a cheap continuum and corrections from DFT, searched the number of bound waters, the donors, the protons' places, the shape and the conformation. The lowest forms were then relaxed in B3LYP-D4 by PySCF, in C-PCM water with SMD's radii, with def2-SVP on H to F, def2-TZVP on heavier atoms (less the main groups' f functions), and diffuse functions on N, chalcogens and halogens. They were ranked by their free energy in ωB97M-V, the main method, less 8 kJ/mol for each bound water, which is our estimate of its gain from outer waters. The lowest was given outer waters, as were any close second and any likely form with one or two more bound waters, which may last only among outer ones. The lowest of those was then taken, by that method and the potential's vibrations, or by DFT's own where those were in doubt. It's used in every method. The model with no outer waters uses the form from which that cluster was begun, which needn't be its own lowest. Except under its clusters, a species is described below as it is with no outer waters.", "outer_waters": "The learned potential searched about 250 arrangements of the outer waters on that form, and B3LYP-D4 relaxed the whole of the likeliest cluster in which the solute keeps its protons and ligands. Its vibrations are from one-sided differences of DFT's forces, less the potential's estimate of their anharmonic error. A solute X has the chemical potential of X(H₂O)₁₂, less that of (H₂O)₁₂ at a twelfth of the liquid's concentration. One minimum so stands for the liquid's many arrangements. Bound waters may come off as it relaxes, which leaves more than 12 outer ones, and those further ones are subtracted at water's own chemical potential. The solute's conformation isn't searched again among the waters, so it may keep an inner hydrogen bond that they would really open. A free ligand, or an ion with only water's ligands, usually has the mean of two or three independent searches. Any CCSD(T) value with outer waters is ωB97M-V's, plus what CCSD(T) changes in the reaction without them, in which each proton is for this counted as H₃O⁺ less H₂O. There is none if a species has another form among the waters.", "free_energies": "All methods share the terms for nuclear motion: a rigid rotor with B3LYP-D4's unscaled harmonic vibrations, from differences of its forces, with Grimme's free-rotor entropy for modes under about 100 cm⁻¹. Small imaginary wavenumbers, which waters' nearly free turns often give, count as real. The terms include the spin's multiplicity and the symmetry number, which for a complex and its clusters is that of its donors on the nearest ideal polyhedron, halved if it's chiral and its ligand isn't. A linear complex has the whole molecule's, if that is larger. Other forms, conformers and orbital degeneracy aren't counted. Solutes are at 1 mol/L, and water is the pure liquid.", "energies": "Final energies are single points by PySCF, in the def2-TZVPD basis with density fitting, in SMD's continuum of water at 25 °C, with SMD18's radii for Br and I and at least 2 Å for each metal. Elements past Kr have def2's scalar-relativistic core potentials, and there is no other relativity, no spin–orbit coupling and no counterpoise correction. The second continuum is C-PCM, with 1.2 times the van der Waals radii (1.32 Å for H, and at least 2.4 Å for metals) and no surface tensions. The values in a vacuum are on the same structures. There most ions with two or more negative charges don't bind their last electrons, which only the basis holds in. CCSD(T) is a composite estimate of its basis limit in a vacuum, with ωB97M-V's solvation energy added: Hartree–Fock in quadruple zeta, MP2's correlation extrapolated from triple and quadruple zeta (both by PySCF), and Psi4's DLPNO-CCSD(T) less its local MP2 in triple zeta, with its normal cut-offs, but for a tight one on pairs and looser ones on triples. The bases are jun-cc-pV(n+d)Z for H, B to F and Al to Cl, cc-pwCVnZ for the d block, and aug-cc-pwCVnZ less its highest diffuse shell for the heavier p block, with core potentials from Cu on. The d block's outer cores and the heavier p block's d shells are correlated, and other cores are frozen. On 14 small reactions of ours, the local approximation was 0.014 eV (0.6% of their mean size) from canonical CCSD(T) on average, and at most 0.04 eV (3%), and bound every complex a little too weakly.", "water": "With outer waters, a water molecule's chemical potential is the step from (H₂O)₁₂ to (H₂O)₁₃, by the means of about 16 searches of each. Without them, it's that of one molecule in the continuum, at 55.34 mol/L.", "electrons": "The electron is at the standard hydrogen electrode, with H₂ gas at 1 bar calculated in the same method.", "properties": "Charges, spins and Wiberg's bond orders are of ωB97M-V's orbitals in SMD, in intrinsic atomic orbitals that are built on the free atoms' Hartree–Fock orbitals. The frontier levels are that calculation's too, where the lowest empty one is often a diffuse state, and the dipole is about the centre of mass.", "tests": "Of 464 species that were searched again with twice the starts, 13 came out over 14 kJ/mol lower with outer waters, which is 2.5 powers of ten in a constant, and 13 as much higher. The largest fall was 25 kJ/mol. Of 925 searches of outer waters on ions that had several, 1 ended over 25 kJ/mol above their middle one, or the lower of two. Such a stray is left out, but wouldn't be noticed in a complex with a ligand, which nearly always has only one. In 189 reactions with no outer waters, ωB97M-V/def2-QZVPPD was 2.9 kJ/mol from the main method on average (4.2% of their free energies' mean size). In 189 reactions with no outer waters, ωB97M-V by Psi4 was 0.9 kJ/mol from the main method on average (1.3% of their free energies' mean size).", "runs": "The runs below include those on rival forms, whose warnings needn't apply to the forms that are used."}, "results": [{"model": "with 12 outer waters", "equation": "[SbOF₄(OH)]²⁻ + 2 H⁺ + 2 e⁻ ⇌ [SbF₄(OH)]²⁻ + H₂O", "known_error": "Against 76 potentials that were measured, or follow from measured constants, ωB97M-V's values with 12 outer waters were 0.20 V off on average (34% of their mean size), with a mean error of +0.12. The other methods' average misses were: PBE0-D3(BJ) 0.19, r²SCAN-D4 0.31, CCSD(T) 0.08 (on 12). Between like-charged cases that differ only in the ion or the ligand, the 104 changes were off by 35% of their measured mean size, and 96% of the 83 of 0.2 V or more had the right sign. Within one oxidation state, the 46 changes were off by 14% of their measured mean size, and 100% of the 35 of 0.2 V or more had the right sign. The check of ωB97M-V, whose marks were 0.3 V, 50% and 85%, was passed. For the 2 with this case's charges, the mean error was −0.12. For the 2 with this ion, the mean error was +0.01. Too few have this ligand to give an error for those.", "scatter": "Independent searches of one solute's outer waters scatter by about 6 kJ/mol, which here is a standard deviation of about 0.04 in the value.", "standard potential against the hydrogen electrode, in V": {"ωB97M-V": 0.63, "PBE0-D3(BJ)": 0.67, "r²SCAN-D4": 0.52, "CCSD(T)": 0.5}, "agreement": "The 4 methods agree in sign, and span 0.17, or 27% of ωB97M-V's value. They share the structures and the model of the water, whose errors aren't in that spread."}, {"model": "with no outer waters", "equation": "[SbOF₄(OH)]²⁻ + 2 H⁺ + 2 e⁻ ⇌ [SbF₄(OH)]²⁻ + H₂O", "known_error": "Against 76 potentials that were measured, or follow from measured constants, ωB97M-V's values with no outer waters were 0.47 V off on average (83% of their mean size), with a mean error of +0.43. The other methods' average misses were: PBE0-D3(BJ) 0.36, r²SCAN-D4 0.27, LC-ωPBE-D3(BJ) 0.44, CCSD(T) 0.29 (on 12). Between like-charged cases that differ only in the ion or the ligand, the 104 changes were off by 29% of their measured mean size, and 99% of the 83 of 0.2 V or more had the right sign. Within one oxidation state, the 46 changes were off by 18% of their measured mean size, and 100% of the 35 of 0.2 V or more had the right sign. The check of ωB97M-V, whose marks were 0.3 V, 50% and 85%, was missed. For the 2 with this case's charges, the mean error was −0.19. For the 2 with this ion, the mean error was +0.18. Too few have this ligand to give an error for those.", "standard potential against the hydrogen electrode, in V": {"ωB97M-V": 0.59, "PBE0-D3(BJ)": 0.62, "r²SCAN-D4": 0.46, "LC-ωPBE-D3(BJ)": 0.52, "CCSD(T)": 0.46}, "agreement": "The 5 methods agree in sign, and span 0.16, or 27% of ωB97M-V's value. They share the structures and the model of the water, whose errors aren't in that spread.", "in_another_continuum": {"ωB97M-V in C-PCM": 0.65}}], "change_per_unit_of_pH_V": -0.059, "free_energy's_parts_kJ_per_mol, with H₂ as the reductant": {"ωB97M-V energy in a vacuum": -121.4, "ωB97M-V SMD solvation": -11.9, "B3LYP-D4 nuclear motion, with spin and symmetry": 19.4, "total with no outer waters": -113.9, "ωB97M-V change to the model with outer waters": -7.4, "total with 12 outer waters": -121.3}, "species": [{"species": "[SbOF₄(OH)]²⁻", "spin": "singlet", "coordination_number": 6, "shape": "octahedral", "opposite_each_other": ["F and F", "F and O", "F and OH"], "bonds_to_the_centre": [{"donor": "F", "B3LYP-D4_lengths_Å": [1.999, 2.002, 2.002, 2.002], "ωB97M-V_bond_orders": [0.44, 0.44, 0.43, 0.43]}, {"donor": "O", "B3LYP-D4_lengths_Å": [1.879], "ωB97M-V_bond_orders": [0.98]}, {"donor": "OH", "B3LYP-D4_lengths_Å": [2.004], "ωB97M-V_bond_orders": [0.58]}], "ωB97M-V_charges_e": {"Sb": 2.47, "F, on average": -0.67, "OH": -0.55, "O": -1.22}, "most_positive_proton": {"on": "O", "ωB97M-V_charge_e": 0.397, "B3LYP-D4_bond_length_Å": 0.971}, "ωB97M-V_levels_eV": {"highest filled": -9.894, "lowest empty": 0.419}, "ωB97M-V_dipole_D": 5.74, "ωB97M-V_SMD_solvation_energy_kJ_per_mol": -881.3, "CCSD_T1_diagnostic": 0.016, "B3LYP-D4_zero_point_energy_kJ_per_mol": 60.4, "symmetry_number": 1, "searched": {"relaxations by the learned potential": 176, "constitutions ranked by DFT": 4, "forms that DFT began to relax": 9}, "B3LYP-D4_harmonic_wavenumbers_cm⁻¹": "154 158 172 230 240 240 249 252 275 277 446 452 491 507 551 723 907 3770", "B3LYP-D4_atoms_Å": "Sb 0.000 0.000 0.000; F -1.801 0.774 0.408; F 0.096 -0.224 1.984; F 1.885 -0.672 0.066; F 0.748 1.803 0.442; O -0.732 -1.866 -0.018; O -0.058 0.288 -1.856; H -0.788 -2.211 0.889", "its_clusters_with_outer_waters": [{"hydrogen_bonds_given_to_the_outer_waters": 1, "hydrogen_bonds_taken_from_them": 8, "ωB97M-V_charge_on_them_e": -0.47, "B3LYP-D4_bonds_to_the_centre_Å": {"F": [1.993, 1.993, 1.997, 1.998], "O": [1.894], "OH": [1.973]}, "ωB97M-V_chemical_potential_less_that_with_no_outer_waters_kJ_per_mol": -23.8}], "the_first_cluster's_B3LYP-D4_atoms_Å": "Sb 0.000 0.000 0.000; F -1.868 -0.219 0.659; F 0.473 -1.089 1.607; F 1.973 0.164 -0.228; F 0.144 1.466 1.349; O 0.007 -1.697 -1.006; O -0.435 1.196 -1.403; H -0.473 -2.438 -0.546; O -3.388 -1.148 -3.046; H -2.480 -1.426 -3.319; H -3.278 -0.199 -2.795; O 4.435 2.388 0.800; H 3.546 2.820 0.840; H 5.051 3.065 1.116; O -3.609 -2.071 -0.464; H -3.569 -1.802 -1.417; H -3.116 -1.361 -0.008; O 0.455 0.653 -3.837; H 0.144 1.374 -4.404; H 0.083 0.851 -2.924; O -0.764 -1.843 -3.630; H -0.373 -0.998 -3.943; H -0.487 -1.853 -2.682; O 1.163 3.326 -1.770; H 1.929 2.873 -2.168; H 0.532 2.571 -1.598; O -1.487 -3.712 0.035; H -1.458 -4.479 -0.558; H -2.335 -3.244 -0.183; O 1.928 3.534 0.858; H 1.687 3.564 -0.102; H 1.339 2.834 1.200; O -2.960 1.439 -2.164; H -2.010 1.359 -1.849; H -2.936 2.104 -2.868; O 0.891 -0.110 4.155; H 0.743 -0.442 3.247; H 1.093 -0.903 4.673; O 2.946 1.107 -2.676; H 2.703 0.769 -1.791; H 2.143 0.924 -3.218; O 5.068 -0.342 -3.669; H 4.317 0.190 -3.307; H 5.841 0.235 -3.583"}, {"species": "[SbF₄(OH)]²⁻", "spin": "singlet", "coordination_number": 5, "shape": "distorted square pyramidal", "opposite_each_other": ["F and F", "F and F"], "bonds_to_the_centre": [{"donor": "F", "B3LYP-D4_lengths_Å": [2.142, 2.175, 2.179, 2.182], "ωB97M-V_bond_orders": [0.38, 0.36, 0.36, 0.36]}, {"donor": "OH", "B3LYP-D4_lengths_Å": [2.04], "ωB97M-V_bond_orders": [0.64]}], "ωB97M-V_charges_e": {"Sb": 1.64, "F, on average": -0.76, "OH": -0.59}, "most_positive_proton": {"on": "O", "ωB97M-V_charge_e": 0.376, "B3LYP-D4_bond_length_Å": 0.971}, "ωB97M-V_levels_eV": {"highest filled": -8.719, "lowest empty": 1.223}, "ωB97M-V_dipole_D": 3.94, "ωB97M-V_SMD_solvation_energy_kJ_per_mol": -862.3, "CCSD_T1_diagnostic": 0.0169, "B3LYP-D4_zero_point_energy_kJ_per_mol": 47.0, "symmetry_number": 4, "searched": {"relaxations by the learned potential": 176, "constitutions ranked by DFT": 2, "forms that DFT began to relax": 8}, "B3LYP-D4_harmonic_wavenumbers_cm⁻¹": "104 114 134 154 180 233 240 268 286 292 326 366 509 876 3770", "B3LYP-D4_atoms_Å": "Sb 0.000 0.000 0.000; F 0.740 2.049 0.011; F -0.847 -1.963 0.400; F -1.987 0.755 -0.265; F 1.854 -0.644 0.953; O -0.472 0.378 1.949; H 0.308 0.136 2.474", "its_clusters_with_outer_waters": [{"hydrogen_bonds_given_to_the_outer_waters": 1, "hydrogen_bonds_taken_from_them": 8, "ωB97M-V_charge_on_them_e": -0.51, "B3LYP-D4_bonds_to_the_centre_Å": {"F": [2.099, 2.115, 2.288, 2.34], "OH": [2.008]}, "ωB97M-V_chemical_potential_less_that_with_no_outer_waters_kJ_per_mol": -40.2}], "the_first_cluster's_B3LYP-D4_atoms_Å": "Sb 0.000 0.000 0.000; F 0.265 1.952 0.769; F -0.732 -2.104 -0.519; F -1.940 0.637 -0.486; F 2.032 -0.513 1.043; O -0.770 -0.433 1.803; H -0.457 -1.287 2.189; O 3.953 1.247 0.457; H 3.258 0.581 0.672; H 4.779 0.742 0.436; O 0.098 -2.773 3.063; H 0.982 -2.393 3.296; H 0.258 -3.348 2.279; O 4.334 -3.400 2.586; H 3.882 -3.314 1.706; H 4.121 -4.295 2.890; O -1.894 1.197 3.647; H -1.460 0.582 3.001; H -1.774 2.077 3.225; O -1.595 3.465 1.992; H -2.403 3.185 1.504; H -0.873 2.981 1.530; O -4.494 0.828 2.906; H -5.070 1.303 3.523; H -3.577 0.937 3.272; O -1.011 -4.179 5.144; H -0.316 -4.770 5.472; H -0.587 -3.686 4.399; O 2.480 -1.490 3.501; H 3.177 -2.158 3.309; H 2.345 -1.039 2.635; O -3.753 2.295 0.627; H -3.129 1.671 0.192; H -4.112 1.788 1.390; O 0.476 -4.076 0.655; H -0.046 -3.396 0.149; H 0.124 -4.941 0.399; O -1.924 -2.233 -2.892; H -1.469 -2.215 -2.016; H -1.590 -3.032 -3.326; O 2.976 -2.921 0.259; H 2.668 -2.013 0.487; H 2.158 -3.460 0.338"}], "run_times": ["a search by a learned potential (OrbMol-v2, with a cheap continuum), with single points and forces by B3LYP-D4 in C-PCM water in PySCF, 2 runs (7 to 11 atoms): 91 to 142 s each on 8 vCPUs (AMD EPYC, Intel Xeon).", "relaxation of the likeliest forms by B3LYP-D4 in C-PCM water, in PySCF (11 atoms): 245 s on 8 vCPUs (AMD EPYC).", "a search by a learned potential (OrbMol-v2, with a cheap continuum), with single points by B3LYP-D4 in C-PCM water in PySCF (3 atoms): 18 s on 8 vCPUs (AMD EPYC).", "relaxation of the likeliest forms by B3LYP-D4 in C-PCM water, in PySCF, 2 runs (3 to 7 atoms): 17 to 207 s each on 4 vCPUs (AMD EPYC).", "vibrations by B3LYP-D4 in C-PCM water, in PySCF, 4 runs (2 to 8 atoms): 5 to 165 s each on 4 vCPUs (AMD EPYC, Intel Xeon).", "def2-TZVPD single points in PySCF, in four functionals in SMD water, and in ωB97M-V also in C-PCM and a vacuum, 7 runs (2 to 8 atoms): 5 to 200 s each on 4 vCPUs (AMD EPYC, Intel Xeon).", "a search of outer waters by a learned potential (OrbMol-v2, with a cheap continuum), 2 runs (43 to 44 atoms): 554 to 576 s each on 32 vCPUs (AMD EPYC, Intel Xeon).", "relaxation with outer waters by B3LYP-D4 in C-PCM water, in PySCF, 2 runs (43 to 44 atoms): 468 to 593 s each on 16 vCPUs (AMD EPYC, Intel Xeon).", "vibrations with outer waters by B3LYP-D4 in C-PCM water, in PySCF, 2 runs (43 to 44 atoms): 2,097 to 2,948 s each on 32 vCPUs (AMD EPYC).", "def2-TZVPD single points in PySCF, in three functionals in SMD water, 2 runs (43 to 44 atoms): 649 to 1,014 s each on 16 vCPUs (AMD EPYC, Intel Xeon).", "relaxation by B3LYP-D4 in C-PCM water, in PySCF (2 atoms): 17 s on 4 vCPUs (AMD EPYC)."]}